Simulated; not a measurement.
{"material": "amorphous SiO₂/largely crystalline HfO₂ with an oxide layer of 75% Al and 25% Ho", "family": "dipole layers between amorphous silica and largely crystalline hafnia", "design": {"dopant": "Al", "codopant": "Ho", "share": 25}, "added_cations_1e14_per_cm2": {"Al": 5.44, "Ho": 1.81}, "method": "Learned potentials made this structure. NEP89 quenched the two films, and PET-MAD relaxed them, and then, with every mass set to 25 u, melted the middle of the stack at 5000 K, held it at 3200 K for 4.5 ps, cooled it to 1400 K in 9 ps and then to 100 K, and relaxed it. r²SCAN in our DFT code at 500 eV (PAW, Γ point, dipole correction) then relaxed it for up to 12 steps, towards 0.12 eV/Å. Atoms tagged 0 stayed where the potentials put them, and those tagged 2 moved as one body. The undoped stacks' and crystalline oxides' values were calculated beforehand in our DFT code, with the same PAW files. A threshold shift is the vacuum step of a blank, which is the same stack with a layer of HfO₂, less this stack's. The learned potential is poor for open 4f shells, so it melted Y in place of Ho, and only the DFT relaxation tells the two apart. There Ho is trivalent, with its 4f electrons held in the core, so their levels are left out of the gap.", "check_against_measurements": "This method missed its check: for six elements, differences between mean shifts were 0.32 V off, where 0.25 was allowed and predicting no change gives 0.44. That supports a large change's direction, and not its size. The other quantities are unchecked. Measured with Al alone, in other stacks: +40 mV for each 10¹⁴/cm² (Suarez-Segovia et al., IEEE Electron Device Letters), and +0.12 V for 0.56 nm of its oxide (Zheng et al., IEEE Transactions on Electron Devices, 2022). No measured shift was compared for Ho.", "limits": "There is no silicon channel, gate metal or fixed charge, and the layer was put at the interface by hand. The potentials have no explicit long-range electrostatics. PET-MAD's energies favour large dipoles more than r²SCAN's do, so it probably exaggerates differences between layers. The slab's free faces can set its gap. The melt's height is fixed by an assumed volume for each oxide, which the added thickness mostly repeats.", "note": "This is one small glass. Its step scatters from glass to glass by 0.6 to 1.2 V, depending on the layer, so only the mean of many is a prediction. A state's shares are as our DFT code divides it among the atoms, and another division would give other shares.", "caution": "Some of these results are doubtful; see the notes after them.", "zero_of_the_shifts": "The blank only adds HfO₂ to HfO₂, which should shift nothing, yet its vacuum step lies 0.26 ± 0.05 V from that of the stack with no layer, for an unknown cause. So the zero of these shifts is unsure by about that much, and those from the blank were mostly more negative than the measured ones.", "threshold_shift_of_all_cells_V": {"mean": 0.084, "standard_error": 0.072, "cells": 127, "mean_from_the_stack_with_no_layer": 0.348}, "r2SCAN": {"vacuum_step_hafnia_less_silica_eV": -1.243, "slab_gap_eV": 4.515, "highest_filled_state_shares": {"O": 0.95, "Si": 0.0, "Hf": 0.03, "Al": 0.01, "Ho": 0.01}, "lowest_empty_state_shares": {"O": 0.4, "Si": 0.0, "Hf": 0.59, "Al": 0.0, "Ho": 0.0}, "threshold_shift_V": 0.245, "largest_force_left_eV_per_angstrom": 0.113, "dopants": {"Al": {"effective_coordination_number": 4.28, "oxygen_bond_angstrom": 1.821, "share_of_its_oxygens_on_Si": 0.37, "share_of_its_oxygens_on_Hf": 0.53}, "Ho": {"effective_coordination_number": 3.79, "oxygen_bond_angstrom": 2.145, "share_of_its_oxygens_on_Si": 0.62, "share_of_its_oxygens_on_Hf": 0.12}}, "Si_O_Si_bridges": 43, "oxygens_on_one_Si": 10, "O_O_bonds": 0}, "structure_from_the_learned_potentials": {"cell_angstrom": [10.5, 10.5, 29.0], "elements": "O O Si Si Si Si O Si O O O Si O O O O O O O O Si Si Si Si O O O O O O O Si O O O O O O Si O Si O O O Si Si Si Si O O Si Si Si O O O Si O O O O O O Si Si Si O O O O O O Hf O O O Hf O Hf O O Hf Hf O Hf O O O O Hf O Hf Hf O O O O O O O O O O O O O O O O Hf O O Hf Hf O Hf O O O O Hf Hf Hf O Hf Hf Hf Hf O O O O O O Hf O O O O Hf Hf O O Hf O O O Al O Ho Ho O O Al O O O O O Al Al Al Al O", "tags": "01000011111001110101001001000010001001101101101111101111101100010011000011211122222122212221112211222121211111121222211212121221121122211211212111111111111111111111", "positions_angstrom": [[1.488, 1.186, 7.232], [3.725, 1.548, 10.091], [5.208, 3.607, 6.576], [2.001, 6.512, 8.797], [0.108, 1.765, 7.926], [2.524, 10.424, 7.006], [0.414, 3.885, 11.487], [7.252, 1.386, 11.772], [4.405, 4.239, 10.37], [5.385, 2.534, 15.112], [5.942, 2.252, 11.308], [10.142, 4.735, 8.226], [2.964, 9.984, 8.524], [9.633, 10.015, 10.622], [4.634, 9.64, 10.588], [7.155, 1.104, 13.357], [0.076, 7.246, 5.432], [0.829, 7.969, 12.512], [6.92, 10.474, 6.444], [6.035, 8.719, 12.742], [5.449, 0.636, 6.778], [6.545, 5.991, 6.717], [6.884, 4.796, 12.032], [3.738, 6.014, 6.441], [5.057, 3.62, 8.192], [8.442, 4.346, 12.262], [7.717, 6.801, 5.961], [5.443, 2.107, 6.099], [2.614, 6.814, 5.608], [1.752, 9.341, 6.074], [2.26, 7.145, 10.286], [5.653, 4.68, 9.255], [9.348, 0.839, 7.417], [1.266, 7.563, 7.8], [7.702, 8.083, 10.752], [9.539, 5.99, 7.405], [3.376, 6.123, 8.025], [3.251, 8.624, 12.426], [9.602, 4.673, 11.092], [9.103, 8.836, 6.547], [4.683, 9.401, 12.19], [0.207, 1.644, 9.541], [10.342, 3.314, 7.446], [8.772, 1.865, 11.382], [6.05, 4.022, 14.714], [9.23, 7.217, 6.361], [4.355, 2.723, 11.062], [7.29, 7.794, 12.278], [6.771, 4.633, 10.436], [9.215, 4.441, 9.529], [10.164, 1.045, 10.98], [4.172, 0.146, 9.403], [2.26, 7.367, 11.931], [9.73, 5.286, 16.293], [9.795, 6.29, 11.311], [2.622, 6.025, 12.698], [10.005, 7.043, 12.738], [7.96, 9.428, 8.641], [0.754, 0.949, 12.156], [7.085, 0.04, 10.894], [6.523, 4.466, 6.15], [3.907, 4.44, 6.013], [3.986, 0.092, 6.258], [8.144, 9.535, 10.215], [1.427, 7.761, 6.184], [8.323, 10.082, 7.215], [5.876, 4.111, 13.098], [6.681, 6.336, 12.422], [5.176, 6.732, 6.25], [1.083, 5.178, 8.836], [6.45, 5.825, 8.368], [5.37, 0.556, 8.397], [5.805, 4.341, 18.308], [2.312, 0.439, 19.988], [7.546, 4.281, 21.746], [9.442, 2.872, 19.377], [5.804, 9.686, 17.914], [0.919, 2.847, 17.599], [7.547, 8.062, 23.125], [0.552, 6.815, 21.543], [4.047, 4.287, 21.755], [5.797, 5.398, 22.029], [4.045, 8.065, 23.13], [5.719, 0.375, 19.648], [5.797, 0.154, 22.037], [0.547, 4.286, 21.755], [9.296, 1.516, 23.517], [9.295, 8.198, 19.676], [2.296, 1.521, 23.525], [4.046, 2.817, 23.149], [5.797, 1.518, 23.515], [0.661, 1.553, 19.346], [7.614, 1.811, 19.37], [4.017, 5.626, 17.909], [2.297, 9.213, 23.561], [2.296, 3.966, 23.568], [2.279, 7.032, 16.222], [7.7, 0.441, 17.901], [9.293, 3.961, 23.567], [0.549, 9.54, 21.745], [4.039, 1.568, 21.562], [7.481, 3.233, 17.846], [2.295, 6.771, 23.508], [2.336, 2.904, 19.719], [7.545, 1.563, 21.56], [10.248, 5.915, 13.887], [7.492, 8.473, 17.79], [2.375, 5.678, 19.932], [4.194, 8.414, 17.606], [4.004, 7.169, 19.376], [0.688, 5.534, 18.142], [4.035, 6.816, 21.544], [9.114, 4.507, 18.135], [0.548, 8.063, 23.13], [5.799, 9.209, 23.556], [2.297, 0.159, 22.042], [7.547, 9.536, 21.738], [1.982, 9.693, 15.381], [5.735, 8.228, 19.593], [4.045, 9.54, 21.745], [2.222, 9.18, 17.187], [0.546, 2.816, 23.149], [2.347, 4.302, 18.352], [9.298, 6.766, 23.497], [7.449, 7.118, 19.418], [9.297, 5.397, 22.029], [2.296, 5.403, 22.034], [3.974, 1.61, 19.449], [5.723, 5.673, 19.875], [5.8, 3.963, 23.567], [2.194, 8.153, 19.231], [0.152, 7.991, 17.407], [5.795, 6.769, 23.495], [0.548, 1.568, 21.562], [7.546, 2.814, 23.145], [5.785, 2.914, 19.7], [9.243, 5.66, 19.834], [9.295, 9.206, 23.555], [9.338, 0.389, 19.877], [9.254, 9.591, 18.234], [9.298, 0.153, 22.038], [2.659, 1.862, 15.33], [7.545, 6.81, 21.541], [0.54, 7.059, 19.492], [4.509, 0.179, 13.226], [7.417, 5.688, 17.997], [0.577, 0.027, 17.931], [4.156, 1.644, 16.364], [3.632, 0.476, 17.73], [2.238, 0.34, 13.595], [1.815, 4.076, 12.961], [2.328, 4.487, 16.146], [5.121, 5.099, 15.56], [9.365, 4.548, 14.684], [4.161, 2.981, 17.703], [8.671, 7.918, 13.144], [7.644, 4.178, 14.977], [3.396, 2.737, 12.362], [0.241, 3.346, 14.637], [1.396, 2.967, 15.894], [3.567, 5.769, 16.13], [0.598, 6.447, 16.519], [5.783, 0.898, 14.363], [5.42, 0.246, 15.997]]}, "structure_after_r2SCAN": {"cell_angstrom": [10.5, 10.5, 29.0], "elements": "O O Si Si Si Si O Si O O O Si O O O O O O O O Si Si Si Si O O O O O O O Si O O O O O O Si O Si O O O Si Si Si Si O O Si Si Si O O O Si O O O O O O Si Si Si O O O O O O Hf O O O Hf O Hf O O Hf Hf O Hf O O O O Hf O Hf Hf O O O O O O O O O O O O O O O O Hf O O Hf Hf O Hf O O O O Hf Hf Hf O Hf Hf Hf Hf O O O O O O Hf O O O O Hf Hf O O Hf O O O Al O Ho Ho O O Al O O O O O Al Al Al Al O", "tags": "01000011111001110101001001000010001001101101101111101111101100010011000011211122222122212221112211222121211111121222211212121221121122211211212111111111111111111111", "positions_angstrom": [[1.488, 1.186, 7.232], [3.698, 1.542, 10.059], [5.208, 3.607, 6.576], [2.001, 6.512, 8.797], [0.108, 1.765, 7.926], [2.524, 10.424, 7.006], [0.433, 3.969, 11.449], [7.195, 1.406, 11.679], [4.397, 4.274, 10.318], [5.042, 2.478, 14.785], [5.934, 2.28, 11.146], [10.142, 4.735, 8.226], [2.964, 9.984, 8.524], [9.592, 10.036, 10.616], [4.63, 9.565, 10.514], [7.056, 1.147, 13.263], [0.076, 7.246, 5.432], [0.9, 8.015, 12.441], [6.92, 10.474, 6.444], [6.053, 8.744, 12.739], [5.449, 0.636, 6.778], [6.545, 5.991, 6.717], [6.862, 4.878, 12.032], [3.738, 6.014, 6.441], [5.057, 3.62, 8.192], [8.445, 4.381, 12.322], [7.717, 6.801, 5.961], [5.443, 2.107, 6.099], [2.614, 6.814, 5.608], [1.752, 9.341, 6.074], [2.282, 7.078, 10.299], [5.653, 4.68, 9.255], [9.348, 0.839, 7.417], [1.266, 7.563, 7.8], [7.679, 8.07, 10.75], [9.539, 5.99, 7.405], [3.376, 6.123, 8.025], [3.342, 8.462, 12.388], [9.621, 4.741, 11.092], [9.103, 8.836, 6.547], [4.691, 9.338, 12.108], [0.186, 1.678, 9.529], [10.342, 3.314, 7.446], [8.697, 1.915, 11.283], [5.724, 3.951, 14.442], [9.23, 7.217, 6.361], [4.344, 2.749, 10.983], [7.344, 7.861, 12.308], [6.777, 4.755, 10.45], [9.202, 4.504, 9.543], [10.085, 1.086, 10.926], [4.172, 0.146, 9.403], [2.292, 7.26, 11.935], [9.295, 5.05, 15.89], [9.752, 6.344, 11.392], [2.556, 5.926, 12.758], [10.04, 7.182, 12.758], [7.96, 9.428, 8.641], [0.667, 1.04, 12.089], [7.043, 0.023, 10.864], [6.523, 4.466, 6.15], [3.907, 4.44, 6.013], [3.986, 0.092, 6.258], [8.117, 9.526, 10.206], [1.427, 7.761, 6.184], [8.323, 10.082, 7.215], [5.646, 4.2, 12.833], [6.852, 6.376, 12.596], [5.176, 6.732, 6.25], [1.083, 5.178, 8.836], [6.45, 5.825, 8.368], [5.37, 0.556, 8.397], [5.389, 4.18, 17.84], [1.9, 0.26, 19.502], [7.136, 4.103, 21.25], [9.032, 2.679, 18.901], [5.461, 9.497, 17.492], [0.506, 2.691, 17.138], [7.136, 7.884, 22.629], [0.141, 6.637, 21.048], [3.636, 4.109, 21.26], [5.387, 5.22, 21.533], [3.634, 7.887, 22.635], [5.304, 0.205, 19.172], [5.386, -0.024, 21.542], [0.136, 4.108, 21.259], [8.886, 1.338, 23.022], [8.9, 8.022, 19.182], [1.885, 1.343, 23.029], [3.636, 2.639, 22.653], [5.386, 1.34, 23.019], [0.247, 1.375, 18.868], [7.202, 1.632, 18.887], [3.584, 5.483, 17.459], [1.886, 9.035, 23.066], [1.886, 3.788, 23.072], [1.891, 6.906, 15.814], [7.308, 0.256, 17.426], [8.882, 3.783, 23.071], [0.139, 9.362, 21.249], [3.628, 1.39, 21.066], [7.055, 3.046, 17.39], [1.885, 6.593, 23.013], [1.915, 2.749, 19.241], [7.135, 1.385, 21.064], [10.192, 6.13, 13.999], [7.1, 8.277, 17.304], [1.954, 5.507, 19.452], [3.802, 8.297, 17.177], [3.607, 7.016, 18.909], [0.313, 5.39, 17.604], [3.624, 6.638, 21.049], [8.694, 4.31, 17.666], [0.138, 7.885, 22.634], [5.388, 9.031, 23.061], [1.886, -0.019, 21.547], [7.136, 9.358, 21.243], [1.604, 9.554, 14.982], [5.362, 8.052, 19.134], [3.634, 9.362, 21.25], [1.813, 9.008, 16.781], [0.136, 2.638, 22.654], [1.929, 4.162, 17.88], [8.887, 6.588, 23.001], [7.067, 6.937, 18.933], [8.886, 5.219, 21.533], [1.886, 5.225, 21.538], [3.543, 1.454, 18.97], [5.306, 5.508, 19.394], [5.389, 3.785, 23.072], [1.783, 7.979, 18.772], [-0.27, 7.828, 16.898], [5.384, 6.591, 23.0], [0.138, 1.39, 21.067], [7.136, 2.636, 22.65], [5.363, 2.743, 19.223], [8.86, 5.483, 19.345], [8.885, 9.028, 23.059], [8.933, 0.203, 19.39], [8.866, 9.405, 17.735], [8.888, -0.025, 21.542], [2.302, 1.755, 14.864], [7.134, 6.632, 21.046], [0.132, 6.866, 18.975], [4.408, 0.168, 13.002], [7.009, 5.507, 17.529], [0.168, -0.138, 17.456], [3.745, 1.524, 15.964], [3.123, 0.371, 17.251], [2.107, 0.129, 13.303], [1.816, 3.914, 12.956], [1.977, 4.318, 15.591], [4.784, 5.009, 15.264], [9.014, 4.379, 14.265], [3.736, 2.849, 17.253], [8.746, 8.142, 13.098], [7.307, 4.016, 14.694], [3.4, 2.736, 12.268], [-0.113, 3.238, 14.206], [0.982, 2.788, 15.469], [3.161, 5.669, 15.682], [0.147, 6.316, 15.882], [5.614, 0.887, 14.153], [5.081, 0.182, 15.686]]}, "notes_on_the_results": {"known_limit": "Where our DFT code holds a lanthanide's 4f shell in the core, it uses pslibrary's PAW files with an added f projector. That projector was set by agreement with VASP, so a repeat in VASP isn't wholly independent. "}, "run_times": ["melt and quench of 2 cells with the learned potential PET-MAD, 64 runs (164 atoms): 3,241 to 6,886 s each on 4 vCPUs (AMD EPYC, Intel Xeon).", "r²SCAN relaxation in our DFT code, 128 runs (164 atoms): 120 to 968 s each on 16 vCPUs (AMD EPYC, Intel Xeon).", "HSE06 single point in our DFT code, 4 runs (164 atoms): 566 to 756 s each on 16 vCPUs (AMD EPYC, Intel Xeon)."]}